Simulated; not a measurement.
{"formula": "Ba6Sr2Pt", "space_group": "Fm-3m", "property": "Bader charges", "method": {"name": "r²SCAN, with Bader's analysis of an all-electron density by linearised augmented plane waves (LAPW), on the structure that was relaxed by PAW", "program": "The DFT code, after a first analysis in the DFT code", "known_error": "LAPW is used since a first analysis by PAW showed a very flat density between the atoms. There a small change of the density can create, remove or multiply the electrons outside the atoms, and the DFT code warns that even a small error or strain can change an atom's charge by over 1 e. We give no figure for LAPW's own error, and these values are for one functional, one volume and one k-mesh, and for its default basis. A larger basis can still change or remove a faint maximum."}, "notes": ["A Bader charge is not an oxidation state: in a salt it's usually smaller, and in an alloy it also counts how the atoms share the space.", "Our own script averages the atoms' charges, and gives any maximum of the density on a bond between two like atoms of a non-metal or metalloid to those atoms.", "Electrons between the atoms, as in an electride, count as an atom's unless the density has a maximum there.", "The values leave out spin–orbit coupling.", "The remaining notes are on the crystal's structure and ground state.", "r²SCAN can give a metal moments that are too large, or that the real one lacks, and can choose the wrong order."], "caution": "The crystal's structure or ground state is in some doubt; see the notes after the results.", "values": {"mean_charges_e": {"Ba": 0.62, "Sr": -0.78, "Pt": -2.04}, "mean_basin_volumes_Å3": {"Ba": 51.0, "Sr": 85.3, "Pt": 46.4}, "electrons_outside_the_atoms_per_formula_unit": 0.1}, "structure": {"cell": {"a": 12.814}, "sites": [["Ba", "24e", 0.2433, 0, 0], ["Sr", "8c", 0.25, 0.25, 0.25], ["Pt", "4a", 0, 0, 0]], "relaxed_in": "r²SCAN", "starting_structure": "a calculated one from the Alexandria database"}, "ground_state": {"method": "r²SCAN", "program": "dft", "energy_above_hull_meV_per_atom": null, "magnetic_order": "ferromagnetic", "kind_of_order_is_decided_in_this_method": false}, "notes_on_the_results": {"notes": ["The density has maxima away from the nuclei, whose 0.10 electrons per formula unit belong to no atom.", "The cell's one such maximum is faint: on the way to a nearby nucleus the density falls by only 0.39%. The charges of a formula unit's atoms add up to the electrons outside the atoms, and so depend on it too.", "No other run in this record confirms LAPW's figures.", "The LAPW run was spin-polarised, and its cell of 9 atoms ended with an absolute magnetisation of 1.60 μB, for the first analysis's 1.57. Its warning lost_moment compares with the moments that it began with.", "The remaining notes are on the crystal's structure and ground state.", "The magnetic order is undecided, since no order with opposed spins was tried."]}, "run_times": {"this_property": ["r²SCAN single point with Bader charges (9 atoms, 6×6×6 k-mesh, spin-polarised): 82 s on 4 vCPUs (AMD EPYC).", "r²SCAN all-electron LAPW single point with Bader charges (9 atoms, 6×6×6 k-mesh, spin-polarised): 21 min on 4 vCPUs (Intel Xeon).", "Together these used 88 vCPU-minutes."]}}